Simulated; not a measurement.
{"formula": "KLiMoCl6", "space_group": "Cc", "property": "refractive index and optical absorption", "method": {"name": "r²SCAN+U+rVV10 by independent particles, moved to HSE06's gap, without excitons, local fields, phonons or spin–orbit coupling", "program": "dft", "known_error": "We have no test on magnets, and in our tests on 54 other crystals with direct gaps over 1.2 eV, it missed the refractive index measured below the gap by 3% on average."}, "notes": ["In a magnet one shift for all transitions is crude, and those within an ion's own shell, which colour many such crystals, are missing.", "The onsets share the error of HSE06's gap. In our one test on a magnet of a 4d or 5d metal HSE06's gap was about 2 eV wider than the measured one, and in 44 magnetic insulators of 3d metals it missed by 0.7 eV on average.", "Coordinates of k are in the reciprocal axes of the conventional cell.", "The remaining notes are on the crystal's structure and ground state.", "r²SCAN+U+rVV10 can choose the wrong magnetic order, or give one to a crystal that really has none.", "With a U, an order of the d orbitals can distort a crystal far more than it really does."], "caution": "The crystal's structure or ground state is in some doubt; see the notes after the results.", "structure": {"cell": {"a": 6.374, "b": 11.173, "c": 13.4, "beta": 90.65}, "sites": [["K", "4a", 0, 0.0018, 0], ["Li", "4a", 0.0097, 0.3383, 0.7495], ["Mo", "4a", 0.4988, 0.1668, 0.7497], ["Cl", "4a", 0.1338, 0.4929, 0.1448], ["Cl", "4a", 0.1742, 0.1878, 0.1476], ["Cl", "4a", 0.199, 0.1827, 0.6449], ["Cl", "4a", 0.3101, 0.3176, 0.3519], ["Cl", "4a", 0.3293, 0.3151, 0.8544], ["Cl", "4a", 0.3734, 0.012, 0.8536]], "relaxed_in": "r²SCAN+U+rVV10 (U = 2.7 eV on Mo)", "starting_structure": "a calculated one from the Alexandria database"}, "values": {"refractive_index_at_long_wavelengths": 1.87, "electronic_permittivity": 3.51, "refractive_index_at_589_nm": 1.92, "refractive_index_at_589_nm_by_polarisation": {"at 32° from a": 1.89, "along b": 1.91, "at 32° from c": 1.97}, "birefringence_at_long_wavelengths": 0.057, "birefringence_at_589_nm": 0.083, "abbe_number": null, "onset_of_direct_absorption_at_1_per_μm_eV": 1.65, "onset_above_band_gap_eV": 0.09, "onset_of_direct_absorption_at_10_per_μm_eV": 3.09, "direct_absorption_at_589_nm_per_μm": 0, "efficiency_of_an_ideal_solar_cell_0.5_μm_thick_by_direct_absorption_percent": 18.8}, "ground_state": {"method": "r²SCAN+U+rVV10", "program": "dft", "energy_above_hull_meV_per_atom": 35, "magnetic_order": "ferromagnetic", "kind_of_order_is_decided_in_this_method": false}, "notes_on_the_results": {"notes": ["Every transition is moved up by 0.30 eV, which makes the least direct gap 1.57 eV, as in HSE06. That is also its band gap.", "The transition across r²SCAN+U+rVV10's least direct gap, at the zone-boundary point k = (0.5, 0.5, −0.5), is forbidden or nearly so: its Kane energy 2|p|²/m is under 0.01 eV. No transition at that point up to 3.0 eV higher has a mean Kane energy of 1 eV.", "The polarisations' onsets lie close together: their spread, from where one reaches 1 per μm to where all do, is 0.05 eV.", "Up to 9 eV, the mean ε₂, smoothed by 0.1 eV, has 7 peaks, of which the lowest in energy and the most prominent are 0.48 at 1.8 eV, 1.5 at 3.2 eV, 2.7 at 5.7 eV and 3.0 at 6.5 eV.", "The mean index rises by 0.0875 from 656 to 486 nm, for an Abbe number of 10.5, which doesn't count, since the crystal absorbs at or near those wavelengths.", "Sunlight (AM1.5G) offers 26.7 mA/cm² above the band gap of 1.57 eV, of which a film 500 nm thick on a mirror, with no reflection at its front, absorbs 16.3. With only the radiative loss of a perfect absorber with that gap, a film's efficiency would be 18.8%.", "The remaining notes are on the crystal's structure and ground state.", "The crystal's relaxation began in space group P-31c with 18 atoms in the primitive cell, and didn't keep that symmetry.", "The magnetic order is undecided, since the lowest states are too close to rank with confidence.", "The gap depends on the order: in r²SCAN+U+rVV10 and on the same k-points, another state, with opposed spins and no net moment, has a gap that is 0.06 eV wider.", "The gap in r²SCAN+U+rVV10 may be too narrow, but a U on Mo or W can also open a gap in a crystal that is really a metal."]}, "run_times": {"this_property": ["HSE06 single point with band energies, 2 runs (18 atoms, 24 k-points, bands at 3 k-points, spin-polarised): 67 s to 2.0 min each on 32 vCPUs (Intel Xeon).", "PBEsol+U single point, 2 runs (18 atoms, 9 k-points, spin-polarised): 17 s each on 4 vCPUs (Intel Xeon).", "PBEsol+U search for the lowest filling of the orbitals (18 atoms, 9 k-points, spin-polarised, light settings): 2.4 min on 4 vCPUs (Intel Xeon).", "r²SCAN+U+rVV10 single point with independent-particle optics (18 atoms, 80 k-points, 166 bands, k·p interpolation between the k-points, spin-polarised): 2.3 min on 16 vCPUs (Intel Xeon).", "r²SCAN+U+rVV10 single point with independent-particle optics (18 atoms, 80 k-points, 1 k-point for the optics, 38 empty bands, spin-polarised): 62 s on 16 vCPUs (AMD EPYC).", "Together these used 2.8 vCPU-hours."]}}